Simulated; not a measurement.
{"formula": "La8FeAg2", "space_group": "C2/m", "property": "electric field gradients and quadrupole couplings", "method": {"name": "r²SCAN", "program": "dft", "known_error": "In our tests on 74 crystals, none a known magnet or with a U, 83 quadrupole couplings lay typically 10% from the measured ones, but small ones can be far off, and in four salts with nearly degenerate d orbitals Fe's Mössbauer splittings were mostly 1.6 to 3 times too large."}, "notes": ["The gradients are for atoms at rest. Vzz is the tensor's principal value of largest size. A coupling is the size of eQVzz/h, for the isotope's tabulated quadrupole moment Q (Stone, IAEA, INDC(NDS)-0833, 2021). A site's number counts its element's sites in the structure's order.", "The gradients are those of the magnetic state, whose order, uneven filling of the orbitals or slight distortion can give a site a gradient or an asymmetry that the structure's symmetry forbids. Where it makes a site's atoms differ, the largest is given. An NQR line leaves out the hyperfine field of that order, which would split it.", "The remaining notes are on the crystal's structure and ground state.", "r²SCAN puts the magnetic metals Cr, Fe and Co too low in energy beside many of their compounds, so one that has been made can seem unstable, most of all where that element is among its competing phases.", "r²SCAN can give a metal moments that are too large, or that the real one lacks, and can choose the wrong order."], "caution": "Some of these results are doubtful; see the notes after them.", "structure": {"cell": {"a": 18.989, "b": 5.336, "c": 7.143, "beta": 108.41}, "sites": [["La", "4i", 0.0883, 0, 0.4634], ["La", "4i", 0.1657, 0, 0.9989], ["La", "4i", 0.3009, 0, 0.6762], ["La", "4i", 0.4797, 0, 0.2051], ["Fe", "2a", 0, 0, 0], ["Ag", "4i", 0.3264, 0, 0.2685]], "relaxed_in": "r²SCAN", "starting_structure": "a guess, made by putting other elements into a known structure and scaling its cell"}, "values": {"sites": {"La1": {"Vzz_1e21_V_per_m2": -5.15, "asymmetry": 0.97, "Vzz_axis": "towards a neighbouring Fe", "isotope": "139La", "quadrupole_coupling_size_MHz": 25.6, "highest_NQR_line_MHz": 4.94}, "La2": {"Vzz_1e21_V_per_m2": -11.3, "asymmetry": 0.06, "Vzz_axis": "along a (towards a neighbouring Fe)", "isotope": "139La", "quadrupole_coupling_size_MHz": 56.3, "highest_NQR_line_MHz": 12.1}, "La3": {"Vzz_1e21_V_per_m2": 7.92, "asymmetry": 0.3, "Vzz_axis": "along b", "isotope": "139La", "quadrupole_coupling_size_MHz": 39.4, "highest_NQR_line_MHz": 8.37}, "La4": {"Vzz_1e21_V_per_m2": -5.68, "asymmetry": 0.02, "Vzz_axis": "towards a neighbouring Ag", "isotope": "139La", "quadrupole_coupling_size_MHz": 28.3, "highest_NQR_line_MHz": 6.06}, "Fe": {"Vzz_1e21_V_per_m2": -3.5, "asymmetry": 0.31}, "Ag": {"Vzz_1e21_V_per_m2": 7.91, "asymmetry": 0.75}}}, "ground_state": {"method": "r²SCAN", "program": "dft", "energy_above_hull_meV_per_atom": 68, "magnetic_order": "antiferromagnetic"}, "notes_on_the_results": {"notes": ["At Fe and Ag, a coarser mesh of k-points may change the gradient by up to a quarter, or by 0.04 × 10²¹ V/m² where it is small.", "Where the asymmetry is near 1, Vzz's sign and axis say little.", "The remaining notes are on the crystal's structure and ground state.", "Against the structure on which the magnetic orders were first compared, the lowest one's relaxation strains the crystal by up to 1.8% and shifts atoms by up to 0.06 Å."]}, "run_times": {"this_property": ["r²SCAN single point with electric field gradients, 2 runs (22 atoms, spin-polarised): 3.7 min (140 k-points) and 6.1 min (288 k-points) on 16 vCPUs (AMD EPYC)."]}}